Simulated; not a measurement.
{"film": "amorphous As₂Se₃", "guest": "Na", "charge": "+1", "method": "Plane-wave PAW DFT in our DFT code, at Γ, in fixed periodic cells with one added atom of the guest. Many starts were proposed by a learned potential, and r²SCAN found every structure here, with a cutoff of 330 eV, coarse grids and a held total spin. Energies are single points at those structures, with a free spin and the program's search for lower electronic states, in r²SCAN, r²SCAN+rVV10 and PBEsol at 570 eV, and in HSE06 and DD-PBE0 at 510 eV. (The cutoffs are smooth, and the program's warnings quote their upper ends, 10% higher.) Another method may prefer another site, spin or path than r²SCAN's. DD-PBE0 is PBE0 with 1/ε∞ of exact exchange, here 0.13. A full shell with a wide gap was tested for a magnetic state only in r²SCAN. There is no spin–orbit coupling, and no thermal or zero-point term. A cell's highest filled and lowest empty Kohn–Sham levels are given where they lie at the guest, shifted for its images, which can put them outside the gap.", "cells": "The film is modelled by 6 periodic cells, with no surface, which were chosen from 10 for a low energy and a wide gap. First a learned NEP potential quenched them from the melt at a median rate of about 0.5 K/ps under 0.3 GPa, and the learned PET-MAD-S 1.6 annealed those. r²SCAN, in an earlier build of our DFT code, then aged each by keeping whichever of over 100 local disturbances lowered it, and r²SCAN+rVV10 relaxed it to zero stress. This record uses 2 of them.", "check_against_measurements": "r²SCAN's barriers of Ag⁺ and Au⁺ are 33% and 23% under tracers' 0.89 and 1.15 eV in bulk glass (Süptitz and Willert, phys. stat. sol. (a), 1975). In the method's main check, which it missed, singly charged ions' barriers in SiO₂ and As₂Se₃ were about a quarter too low.", "known_errors": "Cells' barriers scatter by a median 21% of their mean. A missed chain leaves a barrier too high, and a missed site too low. Searched twice as hard from another seed, 11 barriers under 2.8 eV moved by a mean of 7% (37% at worst). Higher ones are usually too high: 11 moved by a mean of 12% (39% at worst), mostly downwards. The RPA, at r²SCAN's structures, differed from 113 full shells' barriers by a mean of 4%, and VASP's r²SCAN from 14 barriers by 1%. In cells four times as large, 9 barriers at charge +1 moved by a mean of 1.4%, and 3 other saddles weren't found again. Real films have rarer and deeper traps, and other defects, than a few small cells do.", "film_alone": {"atoms_in_a_cell": {"As": 42, "Se": 63}, "density_g_per_cm3": 4.47, "r²SCAN_permittivity_at_Γ_as_a_median_of_three_cells": {"static": 10.57, "optical": 7.47}, "gap_at_Γ_eV": {"r²SCAN": 1.52, "r²SCAN+rVV10": 1.5, "PBEsol": 1.23, "HSE06": 2.0, "DD-PBE0": 2.0}, "flaws_summed_over_these_cells": {"As with 4 bonds": 1, "Se with 3 bonds": 2, "Se with 1 bonds": 1}}, "definitions": "A cell's barrier is the highest top on the lowest chain of hops found that takes the guest from its lowest site to a site at least 10 Å away, and counts from the lowest site. The search, in r²SCAN, pulled the guest from the low sites in many directions, ran elastic bands between some of them, converged the saddles that mattered, and relaxed to both sides of each. The other methods were run only at the first site and r²SCAN's one or two highest tops, so they can miss their own highest. It's that atom's own barrier, with no field and no other defect. The charge is the whole cell's, and the barrier has no correction for its images. The film's strain energy is that of its atoms as they stand, with the guest taken away, over the untouched film. Its lasting change compares the last site with the first, each emptied and relaxed. Two of the film's atoms count as bonded up to 0.33 Å over their covalent radii's sum, unless both are Si, Ge, B or P and they share two or more N, O or C neighbours. A bond is listed as broken or made only if their distance also changes by over 0.5 Å, and a metal's contacts with metals, Si or Ge aren't listed.", "this_charge's_mean_energy_over_the_stablest_at_mid-gap_eV": {"r²SCAN": 0.0, "HSE06": 0.0}, "mean_barrier_eV": {"r²SCAN": 0.61, "r²SCAN+rVV10": 0.61, "PBEsol": 0.49, "HSE06": 0.62, "DD-PBE0": 0.59}, "methods_spread_percent_of_r²SCAN's": 21, "methods_agree_on_the_cells'_order": true, "rates": {"about": "log₁₀ of the rate a second of such a move, from each method's mean barrier, with an assumed prefactor of 10¹³ a second, no field, and the film and the charge unchanged. An error of 0.2 eV is 1.5 powers of ten at 400 °C.", "100 °C": {"r²SCAN": 4.8, "r²SCAN+rVV10": 4.8, "PBEsol": 6.4, "HSE06": 4.6, "DD-PBE0": 5.0, "r²SCAN's_slowest_and_fastest_cells": [4.2, 5.3]}, "400 °C": {"r²SCAN": 8.4, "r²SCAN+rVV10": 8.4, "PBEsol": 9.3, "HSE06": 8.4, "DD-PBE0": 8.6, "r²SCAN's_slowest_and_fastest_cells": [8.1, 8.7]}}, "by_cell": {"cell 1": {"search": "275 pulls and 13 bands met 52 sites and 28 converged saddles, in 10,041 force calls, of which the last 3,634 gained little or nothing.", "barrier_eV": {"r²SCAN": 0.57, "r²SCAN+rVV10": 0.57, "PBEsol": 0.42, "HSE06": 0.57, "DD-PBE0": 0.53}, "r²SCAN": {"lowest_site": {"film's_bonds_changed": "none", "neighbours_Å": "Se 2.85, Se 2.94, Se 2.95, Se 3.03, Se 3.29, As 3.36, As 3.43", "guest's_Bader_charge_e": 0.85, "cell's_moment_μB": 0, "film's_strain_energy_eV": 0.17, "atoms_within_3.6_Å_of_the_guest_xyz": "Se -2.28 -0.65 -1.58; Se -0.01 0.14 2.94; Se 2.82 -0.78 -0.39; Se -0.42 2.98 -0.34; Se 0.32 -3.11 -1.03; As 1.25 2.78 1.41; As 2.34 0.28 -2.49"}, "highest_top": {"distance_from_the_lowest_site_Å": 9.0, "film's_bonds_changed_since_then": "none", "neighbours_Å": "Se 2.74, Se 2.85, Se 2.87, Se 3.16, Se 3.42", "guest's_Bader_charge_e": 0.86, "cell's_moment_μB": 0, "film's_strain_energy_eV": 0.53, "atoms_within_3.6_Å_of_the_guest_xyz": "Se -2.56 0.97 -0.22; Se 1.64 -2.29 -0.43; Se 2.59 1.21 0.22; Se -1.72 -2.12 1.60; Se 1.53 -1.19 2.81; As 3.17 -1.05 1.01; As 0.54 -3.05 1.63; As 2.71 0.67 -2.19"}, "hops": [{"top_eV": 0.45, "neighbours_at_the_top_Å": "Se 2.82, Se 2.85, Se 2.90, Se 2.99, Se 3.21, As 3.33", "next_site_eV": 0.32, "neighbours_there_Å": "Se 2.84, Se 2.87, Se 2.89, Se 2.92, Se 3.22", "guest_moves_Å": 4.7, "film's_largest_move_Å": 0.8, "lesser_sites_passed": 1}, {"top_eV": 0.52, "neighbours_at_the_top_Å": "Se 2.75, Se 2.79, Se 2.84, Se 2.97, As 3.38, Se 3.40", "next_site_eV": 0.43, "neighbours_there_Å": "Se 2.91, Se 3.00, Se 3.01, Se 3.03, As 3.19, As 3.40", "guest_moves_Å": 3.8, "film's_largest_move_Å": 0.7, "lesser_sites_passed": 2}, {"top_eV": 0.53, "neighbours_at_the_top_Å": "Se 2.87, As 2.98, Se 3.13, Se 3.21, Se 3.24, As 3.25", "next_site_eV": 0.41, "neighbours_there_Å": "Se 2.81, Se 2.83, Se 2.94, As 2.98, As 3.28", "guest_moves_Å": 2.4, "film's_largest_move_Å": 0.4}, {"top_eV": 0.57, "neighbours_at_the_top_Å": "Se 2.74, Se 2.85, Se 2.87, Se 3.16, Se 3.42", "next_site_eV": 0.23, "neighbours_there_Å": "Se 2.84, Se 2.86, Se 2.93, Se 2.98, Se 3.25", "guest_moves_Å": 3.9, "film's_largest_move_Å": 0.6, "lesser_sites_passed": 1}], "film's_bonds_changed_at_the_end": "none", "lasting_change_in_the_film_eV": 0.0}}, "cell 2": {"search": "230 pulls and 10 bands met 42 sites and 9 converged saddles, in 7,635 force calls, of which the last 3,617 gained little or nothing.", "barrier_eV": {"r²SCAN": 0.65, "r²SCAN+rVV10": 0.64, "PBEsol": 0.56, "HSE06": 0.67, "DD-PBE0": 0.64}, "r²SCAN": {"lowest_site": {"film's_bonds_changed": "none", "neighbours_Å": "Se 2.95, Se 3.01, Se 3.05, Se 3.10, Se 3.16, Se 3.27", "guest's_Bader_charge_e": 0.87, "cell's_moment_μB": 0, "film's_strain_energy_eV": 0.13, "atoms_within_3.6_Å_of_the_guest_xyz": "Se -1.13 2.39 -1.31; Se -1.41 -2.38 1.18; Se 3.01 0.04 -0.49; Se -0.13 -1.03 -2.92; Se -1.19 1.50 2.51; Se 0.86 2.55 1.86"}, "highest_top": {"distance_from_the_lowest_site_Å": 4.3, "film's_bonds_changed_since_then": "none", "neighbours_Å": "Se 2.82, Se 2.89, Se 2.89, As 3.04, As 3.25, Se 3.28", "guest's_Bader_charge_e": 0.86, "cell's_moment_μB": 0, "film's_strain_energy_eV": 0.49, "atoms_within_3.6_Å_of_the_guest_xyz": "Se 2.81 -0.28 -0.12; Se -2.38 -1.41 0.83; Se -1.27 1.22 -2.29; As -1.84 0.38 2.39; As 1.16 1.59 -2.59; Se 1.08 3.03 -0.65"}, "hops": [{"top_eV": 0.65, "neighbours_at_the_top_Å": "Se 2.82, Se 2.89, Se 2.89, As 3.04, As 3.25, Se 3.28", "next_site_eV": 0.54, "neighbours_there_Å": "Se 2.93, Se 2.95, Se 2.96, Se 2.97, Se 3.01, As 3.14, As 3.44, As 3.44", "guest_moves_Å": 5.0, "film's_largest_move_Å": 1.9, "lesser_sites_passed": 1}, {"top_eV": 0.64, "neighbours_at_the_top_Å": "Se 2.73, Se 2.77, As 2.87, Se 3.15, As 3.19, Se 3.21, Se 3.45", "next_site_eV": 0.24, "neighbours_there_Å": "Se 2.89, Se 2.89, Se 2.98, Se 3.08, Se 3.09", "guest_moves_Å": 4.7, "film's_largest_move_Å": 1.8, "lesser_sites_passed": 1}, {"top_eV": 0.6, "neighbours_at_the_top_Å": "Se 2.81, Se 2.87, Se 3.02, Se 3.15, Se 3.37, As 3.44", "next_site_eV": 0.09, "neighbours_there_Å": "Se 2.93, Se 2.96, Se 3.01, Se 3.08, Se 3.32, Se 3.42", "guest_moves_Å": 6.4, "film's_largest_move_Å": 0.6, "lesser_sites_passed": 2}], "film's_bonds_changed_at_the_end": "none", "lasting_change_in_the_film_eV": 0.0}}}, "doubts": ["Some of these results are doubtful; see the notes after them."], "notes_on_the_results": {"doubts": ["At the lowest site in cell 1, the guest binds to or undoes a flaw of the cell's own (As with 4 bonds), which may hold some of the charge, and may be rarer in a real film."]}, "run_times": ["further relaxations at one charge, in r²SCAN at the searches' cutoff, in our DFT code, 2 runs (106 atoms): 57 to 67 s each on one H100.", "a stretch of the search for hops, in r²SCAN at the searches' cutoff, in our DFT code, 2 runs (106 atoms): 798 to 1,036 s each on one H100.", "single points in r²SCAN, with the search for lower states, in our DFT code, 5 runs (105 to 106 atoms): 338 to 1,232 s each on 8 vCPUs (AMD EPYC 9755).", "single points in r²SCAN, then r²SCAN+rVV10, then PBEsol, with the search for lower states, in our DFT code, 6 runs (106 atoms): 246 to 509 s each on 8 vCPUs (AMD EPYC 9755).", "single points in HSE06, then DD-PBE0, with the search for lower states, in our DFT code, 6 runs (106 atoms): 22 to 61 s each on one H100.", "relaxations of the film with the guest taken out, in r²SCAN at the searches' cutoff, in our DFT code, 2 runs (105 atoms): 265 to 363 s each on 4 vCPUs (AMD EPYC 9755)."]}